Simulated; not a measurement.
{"formula": "CrFeIr2", "space_group": "Pmmm", "property": "relaxed structure and formation energy", "method": {"name": "r²SCAN", "program": "dft", "known_error": "On magnetic metals in our tests, it missed measured formation enthalpies by 0.08 eV per atom and volumes by 2% on average. Its competing phases and elements may have used any of our builds. Put on one zero, their energies agreed within 0.13 meV per atom in nine of ten, but about one magnetic run in fifty ended in another state."}, "notes": ["A learned potential took the relaxation's first steps, and DFT finished it. No distortion of lower symmetry was looked for, except any that an order of spins or orbitals brings, so the crystal may be unstable against one.", "The values with spin–orbit coupling rest on a further run, with no atom moved and the spins started along c. All the others leave it out.", "The hull is built from a list of measured and predicted phases of these elements, in the same method. Most of those were relaxed by a learned potential and then loosely by DFT, which in a few left the potential's cell as it was.", "In our tests the cohesive energies of 22 transition metals missed by 0.4 eV per atom on average, and a compound carries its elements' errors in proportion.", "The states at the Fermi level are averaged over about 0.1 eV.", "The formation energy is relative to antiferromagnetic bcc Cr, ferromagnetic bcc Fe and fcc Ir.", "Our list of phases has no other structure of this formula, so none was compared.", "r²SCAN puts the magnetic metals Cr, Fe and Co too low in energy beside many of their compounds, so one that has been made can seem unstable, most of all where that element is among its competing phases. In our tests, the formation energies of CoSb, Co₂P, Zr₂Co, HfCo₂, FeGe, FeSi and Cr₃Si lay about 0.1 to 0.2 eV per atom above measured ones, but those of Pt's alloys with Cr or Fe (CrPt₃, FePt, FePt₃ and Fe₃Pt) lay about as far below.", "r²SCAN can give a metal moments that are too large, or that the real one lacks, and can choose the wrong order."], "structure": {"cell": {"a": 2.724, "b": 3.603, "c": 5.445}, "sites": [["Cr", "1a", 0, 0, 0], ["Fe", "1c", 0, 0, 0.5], ["Ir", "2t", 0.5, 0.5, 0.2536]], "relaxed_in": "r²SCAN", "before_relaxation": {"source": "a calculated one from the Alexandria database", "space_group": "Pmmm", "cell": {"a": 2.696, "b": 3.636, "c": 5.417}, "sites": [["Cr", "1a", 0, 0, 0], ["Fe", "1c", 0, 0, 0.5], ["Ir", "2t", 0.5, 0.5, 0.2481]]}}, "values": {"formation_energy_eV_per_atom": -0.235, "energy_above_hull_meV_per_atom": 0, "cohesive_energy_eV_per_atom": 5.83, "band_gap_eV": 0.0, "states_at_fermi_level_per_eV_per_atom": 0.47, "unenhanced_sommerfeld_coefficient_mJ_per_K2_per_mol_of_atoms": 1.1, "density_g_per_cm3": 15.3, "volume_Å3_per_atom": 13.36, "magnetic_order": "antiferromagnetic", "kind_of_order_is_decided_in_this_method": true, "net_moment_μB_per_formula_unit": 0.0, "formation_energy_with_spin_orbit_eV_per_atom": -0.237, "band_gap_with_spin_orbit_eV": 0.0, "states_at_fermi_level_with_spin_orbit_per_eV_per_atom": 0.47, "dimensions_of_bonding": 3, "is_polar": false, "nearest_neighbours_Å": {"Fe–Ir": 2.63, "Cr–Ir": 2.65}, "neighbours": {"Cr": "8 Ir at 2.65 Å, 2 Fe at 2.72 Å and 2 Cr at 2.72 Å [cuboctahedron]", "Fe": "8 Ir at 2.63 Å, 2 Cr at 2.72 Å and 2 Fe at 2.72 Å [cuboctahedron]", "Ir": "4 Fe at 2.63 Å, 4 Cr at 2.65 Å and 4 Ir (1 at 2.68, 2 at 2.72 and 1 at 2.76 Å) [cuboctahedron]"}, "lowest_mixture_of_other_formulas": [{"formula": "CrIr", "space_group": "Pmma", "share_of_atoms": 0.5, "formation_energy_eV_per_atom": -0.249, "structure_is_by_analogy": true}, {"formula": "FeIr", "space_group": "Pm-3m", "share_of_atoms": 0.5, "formation_energy_eV_per_atom": -0.2, "structure_is_by_analogy": true}], "energy_above_that_mixture_meV_per_atom": -10}, "run_times": {"relaxation_and_ground_state": ["The learned potential PET-OMat, first guess at the structure, which DFT may not use (4 atoms): 8 s on 4 vCPUs (Intel Xeon).", "r²SCAN single point, 18 runs: from 6 s (4 atoms, 600 k-points, light settings) to 42 s (8 atoms, 336 k-points, spin-polarised, light settings) on 4 vCPUs, summing to 5.8 min.", "r²SCAN single point, 2 runs (spin-polarised): 7 s (16 atoms, 160 k-points, light settings) and 11 s (8 atoms, 840 k-points) on 16 vCPUs (AMD EPYC).", "r²SCAN relaxation (4 atoms, 700 k-points, spin-polarised, 8 steps): 99 s on 16 vCPUs (AMD EPYC).", "r²SCAN relaxation, 3 runs (spin-polarised): from 14 s (8 atoms, 392 k-points, 6 steps) to 25 s (4 atoms, 3,888 k-points, 5 steps) on 16 vCPUs (AMD EPYC), summing to 55 s.", "r²SCAN single point with band energies (8 atoms, 840 k-points, bands at 355 k-points, spin-polarised): 16 s on 16 vCPUs (AMD EPYC).", "r²SCAN single point with density of states (8 atoms, 250 k-points, 2,000-point k-mesh for the density of states, spin-polarised): 15 s on 16 vCPUs (AMD EPYC).", "r²SCAN+SOC single point with density of states (8 atoms, 250 k-points, 2,000-point k-mesh for the density of states): 49 s on 16 vCPUs (AMD EPYC).", "Together these used 91 vCPU-minutes."]}}